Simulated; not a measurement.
{"formula": "Eu3FeO6", "space_group": "Cmc2_1", "property": "Mössbauer parameters", "of": {"nucleus": "151Eu"}, "method": {"name": "r²SCAN", "program": "dft", "known_error": "In our tests its isomer shifts missed 26 measured ones by 1.3 mm/s on average, of a range of 14."}, "notes": ["The parameters are for atoms at rest. Velocities are for the γ ray of 21.54 keV. They are calculated without the U, on the structure and in the magnetic order that r²SCAN+U gave. The coupling is eQVzz, for the ground level's tabulated quadrupole moment Q of +903 mb (Stone, IAEA, INDC(NDS)-0833, 2021). A site's number counts its element's sites in the structure's order.", "The isomer shift is against EuF₃, from the density at the nucleus by a straight line that is fitted to the measured shifts of 26 sites. It spreads the shifts of Eu(II) about half as widely again as they are measured. For Eu(III) it has held only in oxides and a fluoride. Beside Cl and Br, r²SCAN left that ion partly divalent, and its shift 4 mm/s too low. We haven't compared this nucleus's calculated couplings with measured ones.", "Spin–orbit coupling is left out, which can move the gradients at and beside Eu. In our tests it moved some heavy elements' by next to nothing, and Bi's in Bi₂Se₃ by over half.", "The gradients are those of the magnetic state, whose order, uneven filling of the orbitals or slight distortion can give a site a gradient or an asymmetry that the structure's symmetry forbids.", "The line was fitted to shifts from −13.6 to +0.8 mm/s, so one outside that range may be further off.", "The remaining notes are on the crystal's structure and ground state.", "r²SCAN puts Eu's filled 4f levels too high, which narrows the gap of a compound of divalent Eu or closes it, and its volume can be 5% too small. It also binds trivalent Eu too weakly, by about 0.6 eV for each Eu atom beyond its usual error, in our test against measurement.", "Beside the open 4f shell of trivalent Ce, Eu or Yb, the gap in r²SCAN+U usually opens at the 4f levels, and was 4 to 8 times too narrow in our tests on five oxides.", "r²SCAN+U can choose the wrong magnetic order, or give one to a crystal that really has none."], "caution": "The crystal's structure or ground state is in some doubt; see the notes after the results.", "structure": {"cell": {"a": 9.02, "b": 11.369, "c": 5.515}, "sites": [["Eu", "4a", 0, 0.1056, 0], ["Eu", "8b", 0.1928, 0.3937, 0.0394], ["Fe", "4a", 0, 0.3083, 0.5761], ["O", "4a", 0, 0.2851, 0.2377], ["O", "4a", 0, 0.4588, 0.7232], ["O", "8b", 0.155, 0.2363, 0.7551], ["O", "8b", 0.1602, 0.0155, 0.2713]], "relaxed_in": "r²SCAN+U (U = 2.5 eV on Fe)", "starting_structure": "a calculated one from the Materials Project"}, "values": {"sites": {"Eu1": {"isomer_shift_mm_per_s": 1.5, "quadrupole_coupling_mm_per_s": null}, "Eu2": {"isomer_shift_mm_per_s": 1.4, "quadrupole_coupling_mm_per_s": null}}, "mean_isomer_shift_mm_per_s": 1.5}, "ground_state": {"method": "r²SCAN+U", "program": "dft", "energy_above_hull_meV_per_atom": 2, "magnetic_order": "ferrimagnetic"}, "notes_on_the_results": {"notes": ["At Eu1 the calculation gives a quadrupole coupling eQVzz of +4.17 mm/s, from Vzz = +3.32 along a and η = 0.28, with Vzz in 10²¹ V/m².", "At Eu2 the calculation gives a quadrupole coupling eQVzz of −13.01 mm/s, from Vzz = −10.4 at 39° to its shortest bond (to O) and η = 0.90, with Vzz in 10²¹ V/m².", "No quadrupole coupling is given as a value, since the f shell isn't half full, and this calculation can't be relied on for which of its orbitals are filled.", "No hyperfine field is given, since in our tests at Eu and Gd its contact part was 3 to 8 times the whole measured field.", "The remaining notes are on the crystal's structure and ground state.", "Its Eu has a moment of about 6 μB, which marks it as trivalent, or nearly so. The real trivalent ion has no moment in its ground state, since its orbital moment, which is left out here, cancels its spin. r²SCAN+U also puts its one empty majority-spin 4f level at or just above the Fermi level, which closes any real gap or makes it far too narrow.", "The electrons with a U may settle in several states, and this is the lowest that a search found in this cell."]}, "run_times": {"this_property": ["r²SCAN single point (20 atoms, 36 k-points, spin-polarised): 2.7 min on 4 vCPUs (AMD EPYC).", "r²SCAN single point (20 atoms, 128 k-points, spin-polarised): 2.0 min on 16 vCPUs (AMD EPYC).", "r²SCAN single point with electric field gradients (20 atoms, 128 k-points, spin-polarised): 87 s on 16 vCPUs (AMD EPYC).", "Together these used 66 vCPU-minutes."]}}